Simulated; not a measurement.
{"material": "amorphous SiO₂/largely crystalline HfO₂ with an oxide layer of 75% Be and 25% Ta", "family": "dipole layers between amorphous silica and largely crystalline hafnia", "design": {"dopant": "Be", "codopant": "Ta", "share": 25}, "added_cations_1e14_per_cm2": {"Be": 5.44, "Ta": 1.81}, "method": "Learned potentials made this structure. NEP89 quenched the two films, and PET-MAD relaxed them, and then, with every mass set to 25 u, melted the middle of the stack at 5000 K, held it at 3200 K for 4.5 ps, cooled it to 1400 K in 9 ps and then to 100 K, and relaxed it. r²SCAN at 500 eV (PAW, Γ point, dipole correction) then relaxed it for up to 12 steps, towards 0.12 eV/Å. Atoms tagged 0 stayed where the potentials put them, and those tagged 2 moved as one body. The undoped stacks' and crystalline oxides' values were calculated beforehand in the DFT code, with the same PAW files. A threshold shift is the vacuum step of a blank, which is the same stack with a layer of HfO₂, less this stack's.", "check_against_measurements": "This method missed its check: for six elements, differences between mean shifts were 0.32 V off, where 0.25 was allowed and predicting no change gives 0.44. That supports a large change's direction, and not its size. The other quantities are unchecked. No measured shift was compared for Be.", "limits": "There is no silicon channel, gate metal or fixed charge, and the layer was put at the interface by hand. The potentials have no explicit long-range electrostatics. PET-MAD's energies favour large dipoles more than r²SCAN's do, so it probably exaggerates differences between layers. The slab's free faces can set its gap. The melt's height is fixed by an assumed volume for each oxide, which the added thickness mostly repeats.", "note": "This is one small glass. Its step scatters from glass to glass by 0.6 to 1.2 V, depending on the layer, so only the mean of many is a prediction. A state's shares are as the DFT code divides it among the atoms, and another division would give other shares.", "zero_of_the_shifts": "The blank only adds HfO₂ to HfO₂, which should shift nothing, yet its vacuum step lies 0.26 ± 0.05 V from that of the stack with no layer, for an unknown cause. So the zero of these shifts is unsure by about that much, and those from the blank were mostly more negative than the measured ones.", "threshold_shift_of_all_cells_V": {"mean": 0.172, "standard_error": 0.075, "cells": 128, "mean_from_the_stack_with_no_layer": 0.437}, "r2SCAN": {"vacuum_step_hafnia_less_silica_eV": -1.973, "slab_gap_eV": 4.018, "highest_filled_state_shares": {"O": 0.94, "Si": 0.03, "Hf": 0.0, "Be": 0.02, "Ta": 0.0}, "lowest_empty_state_shares": {"O": 0.39, "Si": 0.0, "Hf": 0.61, "Be": 0.0, "Ta": 0.0}, "threshold_shift_V": 0.545, "largest_force_left_eV_per_angstrom": 0.088, "dopants": {"Be": {"effective_coordination_number": 2.9, "oxygen_bond_angstrom": 1.55, "share_of_its_oxygens_on_Si": 0.47, "share_of_its_oxygens_on_Hf": 0.53}, "Ta": {"effective_coordination_number": 5.03, "oxygen_bond_angstrom": 1.957, "share_of_its_oxygens_on_Si": 0.4, "share_of_its_oxygens_on_Hf": 0.5}}, "Si_O_Si_bridges": 42, "oxygens_on_one_Si": 12, "O_O_bonds": 0}, "structure_from_the_learned_potentials": {"cell_angstrom": [10.5, 10.5, 28.0], "elements": "O Si Si Si O O O Si O O O Si Si O Si O Si Si Si O Si O O Si O O O Si Si O O O O O Si O O Si O O Si O O O O Si O O Si O O O O Si O Si O O O Si Si O O Si O O O O O O O O O O O O O O O Hf O O O Hf O O O Hf O O Hf O Hf O O O O Hf O O O Hf O O Hf O O Hf Hf Hf O O O Hf O Hf O O O O O Hf Hf Hf Hf O O O Hf Hf O O Hf O O O Hf Hf Hf O Hf O O O O O O O O Be Be O Ta O Be O Be Ta O Be O Be O", "tags": "0011110000011011100100011010011000111010011111001101010011111000110111101221211111121212122121112112222112212112212122121212211112221222112122211111111111111111111", "positions_angstrom": [[3.377, 3.662, 5.816], [4.443, 4.417, 6.8], [7.252, 6.684, 8.953], [4.817, 9.46, 14.421], [8.101, 6.482, 12.829], [2.089, 5.246, 12.884], [4.053, 10.207, 8.264], [3.452, 9.07, 7.262], [10.32, 10.194, 5.629], [0.429, 7.787, 6.913], [9.6, 4.135, 7.127], [2.767, 9.871, 12.279], [4.171, 0.317, 9.735], [0.727, 4.237, 5.172], [5.379, 4.111, 13.902], [4.092, 10.239, 13.159], [1.177, 5.24, 14.217], [1.226, 7.245, 8.261], [0.24, 4.218, 8.246], [1.696, 2.854, 11.987], [5.361, 7.169, 6.744], [0.87, 9.965, 8.084], [9.397, 2.346, 5.139], [9.619, 8.544, 10.0], [0.804, 1.371, 9.858], [4.699, 8.564, 6.358], [8.022, 2.175, 9.782], [9.644, 3.925, 5.54], [10.428, 0.563, 8.759], [2.081, 8.603, 13.003], [9.356, 10.115, 9.522], [4.219, 6.012, 6.677], [7.773, 5.666, 7.772], [6.551, 6.678, 5.752], [0.842, 1.619, 11.454], [5.719, 3.076, 10.317], [10.134, 3.78, 9.691], [0.819, 9.331, 6.584], [5.253, 0.036, 15.527], [2.749, 7.837, 8.099], [1.814, 3.294, 6.019], [8.42, 7.731, 9.27], [1.405, 0.338, 12.252], [10.138, 4.97, 13.968], [5.978, 4.978, 12.673], [2.836, 3.963, 12.246], [6.019, 4.172, 6.407], [0.948, 5.666, 8.357], [6.625, 1.741, 10.564], [5.77, 0.474, 10.005], [9.992, 1.498, 7.506], [9.691, 8.482, 11.559], [1.41, 1.772, 5.608], [4.217, 3.304, 9.772], [2.364, 9.515, 6.133], [7.235, 5.285, 6.262], [6.986, 4.186, 16.902], [3.541, 1.822, 9.791], [0.536, 7.883, 9.557], [9.027, 3.091, 10.67], [7.301, 5.465, 11.853], [4.112, 3.984, 8.324], [5.928, 7.349, 8.272], [10.37, 1.303, 5.925], [6.854, 6.011, 10.382], [9.736, 1.978, 11.766], [1.483, 3.366, 7.617], [7.066, 1.448, 12.063], [3.332, 9.867, 10.754], [8.296, 4.196, 11.559], [3.473, 4.297, 10.81], [8.346, 4.826, 5.146], [1.69, 9.282, 19.228], [3.307, 5.382, 21.044], [10.305, 0.131, 21.041], [8.594, 1.624, 19.062], [6.805, 7.91, 20.854], [5.134, 4.056, 18.9], [1.333, 10.281, 15.508], [3.144, 7.838, 18.68], [3.298, 6.222, 17.316], [1.48, 1.564, 19.209], [8.678, 10.051, 13.252], [10.306, 3.908, 22.43], [1.776, 8.387, 17.047], [8.554, 2.614, 22.801], [8.58, 4.253, 18.94], [1.556, 1.245, 21.323], [3.256, 0.932, 17.492], [5.055, 7.867, 22.809], [3.307, 3.907, 22.426], [7.057, 9.891, 18.182], [5.058, 1.244, 21.324], [10.047, 4.166, 16.854], [1.498, 6.604, 19.191], [8.144, 9.502, 15.897], [3.304, 2.656, 20.84], [8.525, 0.566, 17.177], [5.11, 1.523, 19.197], [1.56, 5.055, 22.86], [3.306, 0.129, 21.038], [8.556, 6.5, 21.341], [1.555, 2.614, 22.794], [6.372, 3.068, 14.53], [1.4, 5.495, 17.133], [8.556, 10.311, 22.857], [10.307, 5.384, 21.048], [6.566, 8.032, 18.754], [10.305, 9.164, 22.436], [1.405, 0.038, 17.569], [8.417, 6.67, 15.295], [5.056, 2.613, 22.796], [10.298, 2.66, 20.842], [8.46, 5.675, 17.319], [5.056, 5.054, 22.859], [0.005, 8.047, 18.764], [10.297, 7.911, 20.855], [8.553, 7.868, 22.816], [8.496, 7.104, 19.05], [6.805, 2.658, 20.841], [4.676, 4.987, 15.137], [8.555, 1.247, 21.326], [6.882, 3.02, 18.76], [5.058, 6.496, 21.337], [6.807, 3.906, 22.429], [3.635, 8.522, 15.056], [4.985, 6.739, 19.238], [1.63, 3.992, 18.5], [5.229, 0.296, 17.457], [3.306, 9.163, 22.433], [6.808, 5.383, 21.046], [1.557, 10.31, 22.854], [10.337, 2.992, 18.758], [5.055, 10.309, 22.855], [1.553, 7.868, 22.808], [8.558, 5.056, 22.861], [5.085, 5.249, 17.271], [3.327, 2.654, 18.66], [6.806, 9.162, 22.435], [3.815, 3.513, 16.882], [1.556, 6.497, 21.338], [6.807, 0.129, 21.041], [3.304, 7.907, 20.852], [10.262, 6.644, 17.313], [10.5, 1.684, 17.142], [3.947, 3.432, 13.336], [8.594, 2.109, 15.705], [4.709, 9.009, 18.202], [6.221, 8.649, 14.049], [7.135, 2.787, 15.815], [9.945, 9.167, 12.832], [10.201, 8.414, 14.193], [1.674, 8.541, 14.93], [1.415, 6.564, 15.16], [8.966, 5.925, 13.996], [6.626, 6.694, 17.256], [9.864, 2.777, 16.15], [8.112, 8.458, 14.452], [1.872, 4.218, 15.341], [8.295, 0.834, 12.58], [6.694, 1.743, 17.133], [3.419, 3.997, 15.483], [9.942, 9.762, 17.92]]}, "structure_after_r2SCAN": {"cell_angstrom": [10.5, 10.5, 28.0], "elements": "O Si Si Si O O O Si O O O Si Si O Si O Si Si Si O Si O O Si O O O Si Si O O O O O Si O O Si O O Si O O O O Si O O Si O O O O Si O Si O O O Si Si O O Si O O O O O O O O O O O O O O O Hf O O O Hf O O O Hf O O Hf O Hf O O O O Hf O O O Hf O O Hf O O Hf Hf Hf O O O Hf O Hf O O O O O Hf Hf Hf Hf O O O Hf Hf O O Hf O O O Hf Hf Hf O Hf O O O O O O O O Be Be O Ta O Be O Be Ta O Be O Be O", "tags": "0011110000011011100100011010011000111010011111001101010011111000110111101221211111121212122121112112222112212112212122121212211112221222112122211111111111111111111", "positions_angstrom": [[3.377, 3.662, 5.816], [4.443, 4.417, 6.8], [7.257, 6.702, 8.933], [4.675, 9.691, 14.415], [7.988, 6.662, 12.781], [1.933, 5.454, 12.829], [4.053, 10.207, 8.264], [3.452, 9.07, 7.262], [10.32, 10.194, 5.629], [0.429, 7.787, 6.913], [9.6, 4.135, 7.127], [2.679, 10.007, 12.245], [4.099, 0.377, 9.716], [0.727, 4.237, 5.172], [5.172, 4.325, 13.836], [3.984, 10.424, 13.121], [1.043, 5.475, 14.181], [1.226, 7.245, 8.261], [0.24, 4.218, 8.246], [1.465, 3.053, 11.981], [5.361, 7.169, 6.744], [0.87, 9.965, 8.084], [9.397, 2.346, 5.139], [9.615, 8.559, 9.984], [0.741, 1.432, 9.854], [4.699, 8.564, 6.358], [7.85, 2.333, 9.787], [9.644, 3.925, 5.54], [10.428, 0.563, 8.759], [1.98, 8.757, 12.986], [9.345, 10.136, 9.521], [4.219, 6.012, 6.677], [7.773, 5.666, 7.772], [6.551, 6.678, 5.752], [0.739, 1.743, 11.434], [5.534, 3.17, 10.473], [10.068, 3.819, 9.688], [0.819, 9.331, 6.584], [5.112, 0.302, 15.486], [2.749, 7.837, 8.099], [1.814, 3.294, 6.019], [8.418, 7.754, 9.252], [1.364, 0.514, 12.246], [9.998, 5.22, 13.97], [5.876, 5.162, 12.645], [2.637, 4.148, 12.178], [6.019, 4.172, 6.407], [0.948, 5.666, 8.357], [6.495, 1.865, 10.628], [5.677, 0.586, 10.044], [9.992, 1.498, 7.506], [9.709, 8.51, 11.544], [1.41, 1.772, 5.608], [4.087, 3.36, 9.788], [2.364, 9.515, 6.133], [7.235, 5.285, 6.262], [6.773, 4.517, 16.837], [3.431, 1.868, 9.758], [0.525, 7.889, 9.547], [8.906, 3.205, 10.651], [7.231, 5.583, 11.845], [4.112, 3.984, 8.324], [5.928, 7.349, 8.272], [10.37, 1.303, 5.925], [6.822, 6.054, 10.351], [9.602, 2.023, 11.728], [1.483, 3.366, 7.617], [7.004, 1.571, 12.098], [3.243, 9.932, 10.729], [8.246, 4.309, 11.599], [3.241, 4.392, 10.709], [8.346, 4.826, 5.146], [1.476, 9.626, 19.142], [3.071, 5.746, 20.984], [10.07, 0.494, 20.981], [8.384, 1.958, 18.994], [6.57, 8.273, 20.794], [4.94, 4.434, 18.849], [1.17, 10.555, 15.416], [2.938, 8.174, 18.624], [3.094, 6.538, 17.279], [1.25, 1.894, 19.151], [8.599, 10.168, 13.13], [10.071, 4.272, 22.37], [1.561, 8.682, 16.992], [8.319, 2.978, 22.741], [8.357, 4.589, 18.89], [1.32, 1.608, 21.263], [3.033, 1.276, 17.422], [4.82, 8.23, 22.749], [3.071, 4.27, 22.366], [6.844, 10.218, 18.086], [4.822, 1.607, 21.264], [9.836, 4.491, 16.816], [1.277, 6.952, 19.136], [8.007, 9.823, 15.804], [3.069, 3.019, 20.78], [8.311, 0.894, 17.11], [4.879, 1.874, 19.142], [1.324, 5.418, 22.8], [3.07, 0.492, 20.978], [8.321, 6.864, 21.281], [1.32, 2.978, 22.734], [6.109, 3.274, 14.524], [1.19, 5.831, 17.103], [8.321, 10.674, 22.797], [10.071, 5.748, 20.988], [6.338, 8.375, 18.691], [10.07, 9.527, 22.376], [1.195, 0.367, 17.468], [8.238, 6.929, 15.252], [4.821, 2.976, 22.736], [10.063, 3.023, 20.782], [8.248, 6.011, 17.271], [4.821, 5.417, 22.799], [-0.216, 8.398, 18.703], [10.062, 8.274, 20.795], [8.318, 8.231, 22.756], [8.269, 7.453, 18.994], [6.569, 3.021, 20.781], [4.453, 5.243, 15.04], [8.32, 1.611, 21.266], [6.66, 3.368, 18.703], [4.823, 6.859, 21.277], [6.572, 4.27, 22.369], [3.497, 8.78, 15.078], [4.764, 7.102, 19.19], [1.418, 4.321, 18.46], [5.003, 0.639, 17.395], [3.071, 9.526, 22.373], [6.573, 5.746, 20.986], [1.322, 10.673, 22.794], [10.122, 3.31, 18.689], [4.82, 10.673, 22.795], [1.318, 8.231, 22.748], [8.322, 5.419, 22.801], [4.883, 5.576, 17.187], [3.096, 2.984, 18.608], [6.571, 9.525, 22.375], [3.642, 3.82, 16.855], [1.321, 6.86, 21.278], [6.572, 0.493, 20.981], [3.068, 8.271, 20.792], [10.047, 6.978, 17.268], [10.319, 2.013, 17.055], [3.78, 3.634, 13.223], [8.381, 2.452, 15.67], [4.489, 9.37, 18.169], [6.069, 8.868, 14.043], [6.915, 3.096, 15.787], [9.848, 9.244, 12.788], [10.088, 8.587, 14.186], [1.522, 8.791, 14.899], [1.292, 6.8, 15.128], [8.837, 6.18, 13.974], [6.409, 7.041, 17.193], [9.668, 3.114, 16.081], [7.952, 8.719, 14.408], [1.697, 4.45, 15.312], [8.314, 1.01, 12.478], [6.472, 2.078, 17.092], [3.227, 4.274, 15.466], [9.737, 10.106, 17.852]]}, "run_times": ["melt and quench of 2 cells with the learned potential PET-MAD, 64 runs (163 atoms): 3,108 to 7,064 s each on 4 vCPUs (AMD EPYC).", "r²SCAN relaxation, 128 runs (163 atoms): 104 to 1,560 s each on 16 vCPUs (AMD EPYC, Intel Xeon).", "HSE06 single point, 4 runs (163 atoms): 369 to 661 s each on 16 vCPUs (AMD EPYC, Intel Xeon)."]}